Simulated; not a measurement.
{"formula": "NaLa(SeO4)2", "space_group": "P-1", "property": "electric field gradients and quadrupole couplings", "method": {"name": "r²SCAN", "program": "dft", "known_error": "In our tests on 74 crystals, 83 quadrupole couplings of various elements lay typically 10% from the measured ones, and within 25% four times in five, though small ones can be far off."}, "notes": ["The gradients are for atoms at rest. Vzz is the tensor's principal value of largest size. A coupling is the size of eQVzz/h, for the isotope's tabulated quadrupole moment Q (Stone, IAEA, INDC(NDS)-0833, 2021). A site's number counts its element's sites in the structure's order.", "The remaining notes are on the crystal's structure and ground state.", "The gap in r²SCAN is typically 20 to 30% too narrow, by our tests."], "caution": "Some of these results are doubtful; see the notes after them.", "structure": {"cell": {"a": 6.675, "b": 7.19, "c": 7.44, "alpha": 81.03, "beta": 82.52, "gamma": 89.58}, "sites": [["Na", "2i", 0.0709, 0.1912, 0.2159], ["La", "2i", 0.3562, 0.6945, 0.3012], ["Se", "2i", 0.1331, 0.3146, 0.7176], ["Se", "2i", 0.4275, 0.7858, 0.7886], ["O", "2i", 0.0042, 0.8536, 0.3362], ["O", "2i", 0.0308, 0.5154, 0.2617], ["O", "2i", 0.2518, 0.2457, 0.8949], ["O", "2i", 0.2735, 0.7977, 0.9777], ["O", "2i", 0.2882, 0.7882, 0.6216], ["O", "2i", 0.3198, 0.3847, 0.5501], ["O", "2i", 0.4093, 0.0373, 0.2576], ["O", "2i", 0.4387, 0.4054, 0.1827]], "relaxed_in": "r²SCAN", "starting_structure": "a guess, made by putting other elements into another crystal's structure, and relaxing or resizing it with learned potentials"}, "values": {"sites": {"Na": {"Vzz_1e21_V_per_m2": 0.92, "asymmetry": 0.23, "Vzz_axis": "at 73° to its shortest bond (to O)", "isotope": "23Na", "quadrupole_coupling_size_MHz": 2.31, "highest_NQR_line_MHz": 1.16}, "La": {"Vzz_1e21_V_per_m2": 11.3, "asymmetry": 0.74, "isotope": "139La", "quadrupole_coupling_size_MHz": 56.2, "highest_NQR_line_MHz": 11.3}, "Se1": {"Vzz_1e21_V_per_m2": -3.4, "asymmetry": 0.99}, "Se2": {"Vzz_1e21_V_per_m2": -1.31, "asymmetry": 0.56}, "O1": {"Vzz_1e21_V_per_m2": 16.6, "asymmetry": 0.03, "isotope": "17O", "quadrupole_coupling_size_MHz": 10.3, "highest_NQR_line_MHz": 3.09}, "O2": {"Vzz_1e21_V_per_m2": 16.8, "asymmetry": 0.03, "isotope": "17O", "quadrupole_coupling_size_MHz": 10.4, "highest_NQR_line_MHz": 3.12}, "O3": {"Vzz_1e21_V_per_m2": 17.2, "asymmetry": 0.13, "isotope": "17O", "quadrupole_coupling_size_MHz": 10.7, "highest_NQR_line_MHz": 3.19}, "O4": {"Vzz_1e21_V_per_m2": 17.2, "asymmetry": 0.15, "isotope": "17O", "quadrupole_coupling_size_MHz": 10.7, "highest_NQR_line_MHz": 3.19}, "O5": {"Vzz_1e21_V_per_m2": 17.4, "asymmetry": 0.11, "isotope": "17O", "quadrupole_coupling_size_MHz": 10.8, "highest_NQR_line_MHz": 3.22}, "O6": {"Vzz_1e21_V_per_m2": 16.0, "asymmetry": 0.13, "isotope": "17O", "quadrupole_coupling_size_MHz": 9.91, "highest_NQR_line_MHz": 2.96}, "O7": {"Vzz_1e21_V_per_m2": 17.0, "asymmetry": 0.09, "isotope": "17O", "quadrupole_coupling_size_MHz": 10.5, "highest_NQR_line_MHz": 3.15}, "O8": {"Vzz_1e21_V_per_m2": 17.3, "asymmetry": 0.12, "isotope": "17O", "quadrupole_coupling_size_MHz": 10.7, "highest_NQR_line_MHz": 3.19}}}, "ground_state": {"method": "r²SCAN", "program": "dft", "energy_above_hull_meV_per_atom": 6, "magnetic_order": "none"}, "notes_on_the_results": {"notes": ["Where the asymmetry is near 1, Vzz's sign and axis say little.", "The remaining notes are on the crystal's structure and ground state.", "The crystal lies 6 meV per atom above another structure of this formula, one built by analogy with a form of NaLaS₂O₈, in space group P-1 too but with its atoms arranged differently."]}, "run_times": {"this_property": ["r²SCAN single point with electric field gradients (24 atoms, 120 k-points): 11 s on 16 vCPUs (AMD EPYC)."]}}